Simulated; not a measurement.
{"formula": "Cu2Mn3O8", "space_group": "C2/m", "property": "relaxed structure and formation energy", "method": {"name": "r²SCAN+U (U = 1.7 eV on Mn)", "program": "dft", "known_error": "On oxides and halides with a U in our tests, it missed measured formation enthalpies by 0.03 eV per atom and volumes by 1% on average. Its competing phases and elements may have used any of our builds. Put on one zero, their energies agreed within 0.13 meV per atom in nine of ten, but about one magnetic run in fifty ended in another state."}, "notes": ["A learned potential took the relaxation's first steps, and DFT finished it. No distortion of lower symmetry was looked for, except any that an order of spins or orbitals brings, so the crystal may be unstable against one.", "The hull is built from a list of measured and predicted phases of these elements, in the same method. Most of those were relaxed by a learned potential and then loosely by DFT, which in a few left the potential's cell as it was.", "The energies of the metals with a U, and of O₂, F₂ and Cl₂, each have a shift that is fitted to measured formation enthalpies.", "A label such as Mn1 counts that element's sites, in the structure's order.", "The formation energy is relative to fcc Cu, Mn's fitted energy and O₂'s fitted energy.", "Our list of phases has no other structure of this formula, so none was compared.", "r²SCAN binds monovalent Cu in oxides too weakly against divalent Cu and the metal, by about 0.1 eV for each Cu atom in our test against measurement. So it makes Cu₂O unstable against CuO and Cu, though the real one is stable.", "Its gap is called direct or indirect in the zone of the magnetic cell, which is twice as large as the crystal's primitive cell and folds its bands.", "r²SCAN+U can choose the wrong magnetic order, or give one to a crystal that really has none."], "caution": "Some of these results are doubtful; see the notes after them.", "structure": {"cell": {"a": 9.601, "b": 5.635, "c": 4.934, "beta": 100.83}, "sites": [["Cu", "4i", 0.2825, 0, 0.9329], ["Mn", "2a", 0, 0, 0], ["Mn", "4h", 0, 0.258, 0.5], ["O", "4i", 0.1006, 0, 0.362], ["O", "4i", 0.3973, 0, 0.6157], ["O", "8j", 0.1193, 0.2283, 0.8639]], "relaxed_in": "r²SCAN+U (U = 1.7 eV on Mn)", "before_relaxation": {"source": "a measured one from the Crystallography Open Database", "space_group": "C2/m", "cell": {"a": 9.695, "b": 5.635, "c": 4.912, "beta": 103.35}, "sites": [["Cu", "4i", 0.2803, 0, 0.9307], ["Mn", "2a", 0, 0, 0], ["Mn", "4h", 0, 0.2589, 0.5], ["O", "4i", 0.1021, 0, 0.3634], ["O", "4i", 0.3964, 0, 0.6113], ["O", "8j", 0.1188, 0.2272, 0.8665]]}}, "values": {"formation_energy_eV_per_atom": -1.518, "energy_above_hull_meV_per_atom": 12, "band_gap_eV": 0.77, "gap_is_direct": true, "least_direct_gap_eV": 0.77, "density_g_per_cm3": 5.32, "volume_Å3_per_atom": 10.08, "magnetic_order": "antiferromagnetic", "kind_of_order_is_decided_in_this_method": true, "net_moment_μB_per_formula_unit": 0.0, "dimensions_of_bonding": 3, "is_polar": false, "nearest_neighbours_Å": {"Mn–O": 1.84, "Cu–O": 1.97}, "neighbours": {"Cu": "5 O (2 at 1.97, 2 at 2.01 and 1 at 2.08 Å) [distorted CuO₅ square pyramid]", "Mn1": "6 O (2 at 1.86 and 4 at 1.93 Å) [MnO₆ octahedron, angles 84 to 96°]", "Mn2": "6 O (2 at 1.84, 2 at 1.94 and 2 at 1.95 Å) [MnO₆ octahedron, angles 82 to 97°]", "O1": "3 Mn (1 at 1.86 and 2 at 1.94 Å)", "O2": "2 Mn at 1.84 Å (96° apart) and 1 Cu at 2.08 Å", "O3": "2 Mn at 1.93 and 1.95 Å and 2 Cu at 1.97 and 2.01 Å"}, "shortest_distances_of_other_pairs_Å": {"Mn–Mn": 2.73, "Cu–Mn": 2.79, "Cu–Cu": 2.99}, "lowest_mixture_of_other_formulas": [{"formula": "MnO2", "space_group": "P4_2/mnm", "share_of_atoms": 0.692, "formation_energy_eV_per_atom": -1.836, "structure_is_from": "the Materials Project"}, {"formula": "CuO", "space_group": "C2/c", "share_of_atoms": 0.308, "formation_energy_eV_per_atom": -0.845, "structure_is_from": "the Materials Project"}], "energy_above_that_mixture_meV_per_atom": 12}, "measured": ["Measured at an unlisted temperature: a = 9.695 Å, b = 5.635 Å, c = 4.912 Å and β = 103.35° (Riou and Lecerf, Acta Crystallographica B 33, 1896, 1977; COD 2106773). The relaxed volume is 0.4% larger. In the measured cell, the relaxed fractional coordinates put every atom within 0.03 Å of its measured place.", "Measured: density 5.23 g/cm³ (monoclinic, single crystal, directly measured density, not X-ray).", "Measured: volume 10.04 Å³/atom (diffraction)."], "notes_on_the_results": {"notes": ["Through its 5 O, Cu shares edges with 2 Cu and 1 Mn, and corners with 8 Mn. Through its 6 O, Mn1 shares edges with 2 Cu and 4 Mn, and corners with 4 Cu. Through its 6 O, Mn2 shares edges with 4 Mn, and corners with 6 Cu.", "The relaxed crystal is itself among the listed phases, one from the Materials Project, and the Materials Project or the COD lists a sample in its space group.", "In rougher runs, whose k-points may differ, another magnetic order lies only 1.3 meV per Cu or Mn atom above the one that is given, and has a gap in r²SCAN+U that is about 0.5 eV narrower.", "Occupations of the d shells' natural orbitals, out of 1 for each spin, with U = 1.7 eV on Mn: Mn1, majority 1.00, 0.99 × 2, 0.51, 0.50 and minority 0.34, 0.31, 0.13, 0.12, 0.11; Mn2, majority 0.99 × 3, 0.50, 0.49 and minority 0.34, 0.30, 0.14, 0.12 × 2.", "The crystal has moments on Cu, which has no U, and in our tests on such compounds the gap in r²SCAN+U was typically a third of HSE06's."]}, "run_times": {"relaxation_and_ground_state": ["r²SCAN+U single point, 10 runs (13 atoms): from 11 s (135 k-points, light settings) to 23 s (135 k-points, spin-polarised, light settings) on 4 vCPUs (AMD EPYC), summing to 2.4 min.", "r²SCAN+U single point, 25 runs (spin-polarised): from 6 s (26 atoms, 72 k-points, light settings) to 28 s (13 atoms, 384 k-points) on 16 vCPUs, summing to 5.3 min.", "r²SCAN+U relaxation, 3 runs (spin-polarised): from 12 s (13 atoms, 135 k-points, 7 steps) to 19 s (13 atoms, 135 k-points, 6 steps) on 16 vCPUs, summing to 47 s.", "r²SCAN+U single point with band energies, 3 runs (26 atoms, 144 k-points, spin-polarised): from 14 s (bands at 11 k-points) to 52 s (bands at 168 k-points) on 16 vCPUs (AMD EPYC), summing to 86 s.", "Together these used 2.2 vCPU-hours."]}}